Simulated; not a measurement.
{"formula": "Y2Sb", "space_group": "P4/nmm", "property": "magnetic ground state among collinear orders", "method": {"name": "r²SCAN+rVV10", "program": "dft", "known_error": "On metals with no moment on V to Ni or in an f shell in our tests, it told rightly whether a magnet has a net moment or is an antiferromagnet in 4 of 7, gave moments to 7 of 18 that have no magnetic order, and made weak magnets' moments several times too large. Its competing phases and elements may have used any of our builds. Put on one zero, their energies agreed within 0.13 meV per atom in nine of ten, but about one magnetic run in fifty ended in another state."}, "notes": ["The moments are spins alone, and a site's is that within a sphere whose radius is about 0.4 of its atom's shortest bond.", "A label such as Y1 counts that element's sites, in the structure's order.", "The values with spin–orbit coupling rest on a further run, with no atom moved and the spins started along c. All the others leave it out.", "The polarisation is averaged over about 0.1 eV."], "caution": "Some of these results are doubtful; see the notes after them.", "structure": {"origin_choice": 2, "cell": {"a": 4.466, "c": 8.441}, "sites": [["Y", "2a", 0.75, 0.25, 0], ["Y", "2c", 0.25, 0.25, 0.3523], ["Sb", "2c", 0.25, 0.25, 0.7204]], "relaxed_in": "r²SCAN+rVV10", "starting_structure": "a calculated one from the Open Quantum Materials Database"}, "values": {"magnetic_order": "ferromagnetic", "kind_of_order_is_decided_in_this_method": false, "net_moment_μB_per_formula_unit": 0.26, "magnetisation_T": 0.036, "site_moments_μB": {"Y1": 0.21}, "spin_polarisation_at_fermi_level_percent": 21, "with_spin_orbit": {"sizes_of_spin_moments_μB": {"Y": {"from": 0.0, "to": 0.21}}, "net_spin_moment_μB_per_formula_unit": 0.32}, "without_it_on_the_same_k_points": {"sizes_of_spin_moments_μB": {"Y": {"from": 0.0, "to": 0.21}}, "net_spin_moment_μB_per_formula_unit": 0.32}, "list_of_orders": [{"order": "parallel spins", "energy_meV_per_magnetic_atom": 0}, {"order": "spins opposed in all of the Y1–Y1 pairs at 8.44 Å", "energy_meV_per_magnetic_atom": 2.4}, {"order": "no moments", "energy_meV_per_magnetic_atom": 11.0}]}, "ground_state": {"method": "r²SCAN+rVV10", "program": "dft", "energy_above_hull_meV_per_atom": 6}, "notes_on_the_results": {"notes": ["By their coarse meshes of k-points, the list's energies can be several meV off.", "Learned potentials relaxed some other structures of this formula and put them higher, and DFT didn't calculate them, so one may still be lower.", "The magnetic order is undecided, since the lowest states are too close to rank with confidence. The values are for one of them. DFT often gives a metal weak moments that the real one lacks, so this one's may not be real.", "This is the lowest state found from nine collinear starts. The list's distances and energies, per magnetic atom, are from rougher runs with fewer k-points, on the structure relaxed from parallel spins. With the full k-points, and relaxed only where that promised a gain, the best other state lies 2.0 meV per magnetic atom higher. The atoms that count as magnetic here are half of the Y."]}}